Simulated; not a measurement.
{"formula": "Na4CdU3N8", "space_group": "R-3m", "property": "point defect", "of": {"defect": "Li on Cd's site"}, "method": {"name": "r²SCAN supercell at one k-point, searched from several starting structures in PBEsol, relaxed in VASP, given its energies by single points in our DFT code, corrected for its size, and set against HSE06's band edges", "program": "VASP 6.6.1 for the supercells' structures, with our DFT code for their energies, our DFT code for the band edges and the permittivity, and pydefect 0.10.1 for the correction", "known_error": "Twenty-four acceptors' levels were 0.26 eV from measured ones on average, and mostly too deep; formation energies were 0.5 eV off for Schottky and Frenkel pairs, nearly all in halides, and a like calculation of neutral oxygen vacancies was 0.8 eV off. All those tests but the oxygen vacancies' had VASP's energies for the supercells, and not our DFT code's. The cells weren't relaxed again in our DFT code, which would usually change the energies only slightly."}, "notes": ["Charges from +1 to −1 were calculated, in a supercell of 64 atoms whose images lie 9.7 Å apart. There, at one mean-value k-point, away from Γ, VASP relaxed ten defect structures with PBEsol, and then, with r²SCAN, the best at each charge that the defect held. A relaxation stops, often at its first step in the second functional, once it is predicted to gain under 4 meV more in the first or 8 meV in the second, and that gain is counted. One that runs out of steps may have up to 50 meV left. The size correction (after Kumagai and Oba) uses a static permittivity of 9 to 30 by axis.", "Only the nearest neighbours are listed, so longer bonds may be left out.", "The remaining notes are on the crystal's structure and ground state.", "One of its competing phases is an azide, and r²SCAN makes azides too stable beside N₂. So an azide can seem stable though the real one would release energy by giving off N₂.", "In our tests against measurement, r²SCAN bound U₂N₃ too strongly, by 0.12 to 0.15 eV per atom, though it had UN's formation energy right.", "With spin–orbit coupling a gap in r²SCAN is usually too narrow, so it needn't be nearer the real one than the gap without."], "caution": "Some of these results are doubtful; see the notes after them.", "values": {"host_band_gap_eV": 2.27, "stable_charges": null, "transition_levels": [{"charges": "0/-1", "above_valence_band_eV": null, "below_conduction_band_eV": null}], "formation_energy_with_fermi_level_at_valence_band_top_eV": {"0": 1.02, "-1": 1.06}, "formation_energy_with_fermi_level_in_mid_gap_eV": -0.07, "growth_for_these_energies": {"chemical_potentials_from_elements_at_0_K_eV": {"Li": -1.08, "Cd": -0.06}, "in_equilibrium_with": ["the phases into which the crystal would decompose, in its place", "solid NaCd₂ (structure by analogy)", "solid Na₂Cd₁₁ from the Materials Project", "solid NaN₃ from the Materials Project", "solid NaUN₂ from Alexandria", "solid Li₃UN₃ from OQMD"]}}, "structure": {"cell": {"a": 6.901, "c": 16.82}, "sites": [["Na", "3a", 0, 0, 0], ["Na", "9e", 0.5, 0, 0], ["Cd", "3b", 0, 0, 0.5], ["U", "9d", 0.5, 0, 0.5], ["N", "6c", 0, 0, 0.23], ["N", "18h", 0.1482, 0.8518, 0.1037]], "relaxed_in": "r²SCAN", "starting_structure": "a calculated one from the Alexandria database"}, "ground_state": {"method": "r²SCAN", "program": "our DFT code", "energy_above_hull_meV_per_atom": 27, "magnetic_order": "none"}, "notes_on_the_results": {"notes": ["Those differ slightly, which adds to the error of any difference between the runs, and can by itself fail a check.", "Aligned by the mean electrostatic potential, HSE06's valence-band top lies 0.42 eV below r²SCAN's, and its conduction-band bottom 0.75 eV above r²SCAN's, whose gap is 1.10 eV with the supercell's settings. These values leave out spin–orbit coupling, which narrows the ground state's gap by 0.21 eV. Unless it is said below, a deep level stays put while those edges move, so its depth changes by that edge's shift.", "The formation energies and levels are from single points in our DFT code with r²SCAN, at the same k-point, on the structures that VASP relaxed: the perfect cell's and the defect's at charges of +1, 0 and −1. The elements' energies are our DFT code's too, as the chemical potentials are. The structures, the spins, the orbitals that decide which states count and the band masses are VASP's. So are r²SCAN's own gap and band edges above.", "At a charge of −1, it has 6 N at 2.44 Å, where Cd had 6 N at 2.45 Å.", "By these energies the crystal can't form from N₂ at 1000 K and 1 bar (−1.03 eV for N), so, of the growths that its competing phases allow, the one that needs the least of that gas is taken, whether or not it is the best. These energies put the crystal 27 meV per atom above its competing phases of other formulas, which is within the functional's error, so it is taken as level with them, which narrows the chemical potentials' range or fixes them.", "Much of the conduction-band bottom lies on U, whose 5f levels r²SCAN misplaces, so the defect's levels are less sure than usual.", "With the Fermi level less than 1.21 eV below the conduction-band bottom its energy is below zero, so it would form until it had pushed the Fermi level back.", "With two or more holes, this defect may have a lower structure than the search found, since the atoms around it can then bond or move in more ways than were tried. So the values that this is likeliest to change aren't given, and the others are for the structures that were found.", "The remaining notes are on the crystal's structure and ground state.", "At its size, the gap in r²SCAN is typically 20 to 40% too narrow, by our tests, and can be under half the real one."]}, "run_times": {"this_property": ["Our DFT code, r²SCAN single point (16 atoms, 50 k-points): 9 s on 4 vCPUs (Intel Xeon).", "Our DFT code, HSE06 single point (16 atoms, 4×4×4 k-mesh): 36 s on 16 vCPUs (Intel Xeon).", "Our DFT code, r²SCAN single point with band energies (16 atoms, 108 k-points, bands at 4 k-points): 18 s on 4 vCPUs (Intel Xeon).", "Our DFT code, r²SCAN DFPT Γ-point phonons, permittivity and Born charges with their ground state (16 atoms, 98 k-points, 256-point k-mesh for the field's response in a reduced basis): 19 min on 16 vCPUs (Intel Xeon).", "pydefect, finite-size charge corrections, 10 runs: 2 to 3 s each on 4 vCPUs, summing to 24 s.", "Our DFT code, r²SCAN single point, 4 runs (64 atoms, 1 k-point): from 79 s (charged cell) to 2.3 min (spin-polarised) on 4 vCPUs (Intel Xeon), summing to 6.8 min.", "Its runs, timed or not, include those on the perfect crystal, and any on an element, but not those behind its hull of competing phases."]}}